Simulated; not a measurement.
{"formula": "K5VO4F2", "space_group": "Amm2", "property": "effective masses", "method": {"name": "r²SCAN without spin–orbit coupling or phonons, as the bare bands' conductivity masses, averaged over each edge's carriers at 300 K", "program": "The DFT code and BoltzTraP2 26.3.1"}, "notes": ["A carrier's mass is the harmonic mean over directions.", "The distance to the next band is the least at one k-point, among the states within 0.1 eV of the edge.", "Values are capped at 50 mₑ. A heavier mass is only rough, and the interpolation's noise can make it far too light.", "Coordinates of k are in the reciprocal axes of the conventional cell.", "The remaining notes are on the crystal's structure and ground state.", "In a chromate or an alkali metal's vanadate, the gap in r²SCAN can be too wide, as four were by 15 to 23% in our tests."], "caution": "Some of these results are doubtful; see the notes after them.", "structure": {"cell": {"a": 7.63, "b": 9.573, "c": 6.181}, "sites": [["K", "2a", 0, 0, 0], ["K", "8f", 0.2623, 0.1866, 0.4843], ["V", "2b", 0.5, 0, 0.9856], ["O", "4c", 0.3167, 0, 0.1476], ["O", "4e", 0.5, 0.1444, 0.8205], ["F", "4d", 0, 0.2163, 0.7451]], "relaxed_in": "r²SCAN", "starting_structure": "a calculated one from the Alexandria database"}, "values": {"electron_mass_mₑ": 8.6, "electron_masses_by_direction_mₑ": {"along c": 4.3, "along b": 11, "along a": 37}, "electron_density_of_states_mass_mₑ": 11, "effective_density_of_conduction_states_at_300_K_per_cm3": 8.6e+20, "conduction_bottom_at": "zone-boundary point k = (0.5, 1, 0)", "distance_to_the_next_conduction_band_eV": 0.0, "hole_mass_mₑ": 8.2, "hole_masses_by_direction_mₑ": {"along a": 2.9, "along b": "over 50", "along c": "over 50"}, "hole_density_of_states_mass_mₑ": 19, "effective_density_of_valence_states_at_300_K_per_cm3": 2.1e+21, "valence_top_at": "zone-boundary point k = (0, 0.5, 0.5)", "distance_to_the_next_valence_band_eV": 0.0}, "ground_state": {"method": "r²SCAN", "program": "dft", "energy_above_hull_meV_per_atom": 33, "magnetic_order": "none"}, "notes_on_the_results": {"notes": ["Holes, whose edge lies at the zone-boundary point k = (0, 0.5, 0.5): 2.86 mₑ along a, 110 along b and 140 along c, with a harmonic mean of 8.20. Their density-of-states mass, with all bands and valleys, is 19.4 mₑ. At the edge's own wavevector, the next band lies 0.09 eV lower. Among the states within 0.1 eV of the edge, that vertical distance falls to zero.", "HSE06 puts the conduction bottom at Γ, so the electrons' masses may differ from these."], "on_the_method": {"known_error": "We have no test on bands as narrow as its electrons' and holes', whose masses depend strongly on the functional, and whose real carriers often hop as small polarons."}}, "run_times": {"this_property": ["r²SCAN single point with band energies, 3 runs (12 atoms, 48 k-points): from 19 s (bands at 1 k-point) to 23 s (bands at 52 k-points) on 4 vCPUs (Intel Xeon), summing to 64 s.", "r²SCAN single point with band energies, 3 runs (12 atoms, 48 k-points): from 16 s to 26 s (both of those: bands at 320 k-points) on 16 vCPUs (Intel Xeon), summing to 63 s.", "BoltzTraP2, band interpolation and Boltzmann transport (12 atoms, 6 bands, 338 irreducible k-points): 5 s on 4 vCPUs (AMD EPYC).", "Together these used 21 vCPU-minutes."]}}